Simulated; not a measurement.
{"formula": "Cu3SbSe4", "space_group": "I-42m", "property": "Mössbauer parameters", "of": {"nucleus": "121Sb"}, "method": {"name": "r²SCAN", "program": "dft", "known_error": "In our tests its isomer shifts missed 16 measured ones by 0.5 mm/s on average, and its quadrupole couplings missed 83 measured ones of various elements, three of them Sb's, by 10% in the median."}, "notes": ["The parameters are for atoms at rest. The coupling is eQVzz, for a tabulated quadrupole moment Q of −543 mb (Stone, IAEA, INDC(NDS)-0833, 2021).", "The isomer shift is against InSb, from the density at the nucleus by a straight line that is fitted to measured shifts. In our tests that line put InSb itself at +0.47 mm/s, and not at zero. How well it ranks similar crystals hasn't been tested.", "Spin–orbit coupling is left out, which can move the gradients at and beside Sb. In our tests it moved some heavy elements' by next to nothing, and Bi's in Bi₂Se₃ by over half.", "The remaining notes are on the crystal's structure and ground state.", "r²SCAN puts Cu's and Ag's filled d levels too high, so such a compound's gap is typically 0.6 to 1.1 eV too narrow, and can close."], "caution": "The crystal's structure or ground state is in some doubt; see the notes after the results.", "structure": {"cell": {"a": 5.664, "c": 11.286}, "sites": [["Cu", "2a", 0, 0, 0], ["Cu", "4d", 0, 0.5, 0.25], ["Sb", "2b", 0, 0, 0.5], ["Se", "8i", 0.2343, 0.2343, 0.1337]], "relaxed_in": "r²SCAN", "starting_structure": "a measured one from the Crystallography Open Database"}, "values": {"sites": {"Sb": {"isomer_shift_mm_per_s": -2.56, "quadrupole_coupling_mm_per_s": -0.19, "Vzz_1e21_V_per_m2": 0.44, "asymmetry": 0, "Vzz_axis": "along c"}}}, "ground_state": {"method": "r²SCAN", "program": "dft", "energy_above_hull_meV_per_atom": 0, "magnetic_order": "none"}, "notes_on_the_results": {"notes": ["By Löwdin's projections, Sb's valence shell holds 1.66 s and 2.58 p electrons, of which the p orbital along the axis of Vzz holds 0.86 electrons, and the two across it 0.86 each on average. These counts move charge from anions to cations, so they compare only between sites with like neighbours, and to about 0.03 electron. So small an imbalance says little about the gradient. In a few test crystals an s electron was worth about −19 mm/s of shift, and a p electron +1.", "The remaining notes are on the crystal's structure and ground state.", "Learned potentials relaxed some other structures of this formula and put them higher, and DFT didn't calculate them, so one may still be lower."]}, "run_times": {"this_property": ["r²SCAN single point with electric field gradients (8 atoms, 2,304 k-points): 27 s on 16 vCPUs (Intel Xeon).", "r²SCAN single point with electric field gradients (8 atoms, 1,024 k-points): 27 s on 4 vCPUs (AMD EPYC).", "r²SCAN single point (8 atoms, 600 k-points): 43 s on 4 vCPUs (Intel Xeon).", "Together these used 12 vCPU-minutes."]}}